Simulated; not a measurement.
{"formula": "AlAsS3", "space_group": "C2/m", "property": "phonon spectrum", "method": {"name": "harmonic phonons by finite displacements in r²SCAN+rVV10", "program": "Our DFT code for the forces and phonopy 4.13 for the interpolation, with our own scripts for the force constants and sums", "known_error": "In our tests of r²SCAN, 11 of 136 crystals with a measured structure had an imaginary mode, and in 7 crystals whose lowest mode was at 20i to 73i cm⁻¹, VASP's lay within 9 cm⁻¹ of it."}, "notes": ["The force constants are from frozen waves at 6 distinct wavevectors, on a superlattice that is at least 6 Å across.", "The LO–TO splitting is from Born charges and ε∞ found by perturbation theory in our DFT code with r²SCAN.", "The optical frequencies at Γ are without the shift of the longitudinal modes.", "The zone's boundary is listed only where a wave doubles the cell.", "A negative frequency is an imaginary one.", "Wavevectors q are in the reciprocal axes of the conventional cell.", "The remaining notes are on the crystal's structure and ground state.", "The gap in r²SCAN+rVV10 is typically 20 to 30% too narrow, by our tests."], "caution": "Some of these results are doubtful; see the notes after them.", "values": {"has_imaginary_modes": true, "most_imaginary_frequency_cm-1": -23, "most_imaginary_at": "q = (0, 0, 1/2)", "highest_frequency_cm-1": 473, "optical_frequencies_at_gamma_cm-1": [54, 55, 78, 99, 114, 132, 133, 136, 143, 169, 175, 213, 254, 279, 280, 281, 310, 338, 341, 346, 346, 373, 385, 394, 409, 429, 457], "highest_longitudinal_frequency_at_gamma_cm-1": 473, "frequencies_at_zone_boundary_cm-1": {"q = (0, 0, 1/2)": [-23, 38, 40, 46, 61, 80, 88, 114, 131, 136, 136, 139, 174, 176, 211, 255, 281, 281, 293, 310, 337, 346, 346, 360, 384, 384, 398, 406, 430, 469], "q = (1, 0, 0)": [26, 27, 37, 58, 62, 71, 100, 108, 129, 135, 136, 142, 167, 174, 210, 256, 280, 281, 289, 310, 333, 345, 346, 360, 371, 391, 398, 402, 425, 467], "q = (1, 0, 1/2)": [33, 47, 50, 51, 54, 69, 87, 108, 132, 133, 140, 146, 164, 173, 215, 254, 280, 280, 287, 309, 334, 346, 346, 354, 371, 388, 397, 402, 431, 467], "q = (1/2, 1/2, 1/2)": [91, 98, 114, 115, 136, 136, 142, 146, 151, 153, 180, 188, 221, 222, 254, 258, 283, 284, 312, 314, 315, 316, 333, 334, 367, 369, 382, 383, 424, 429], "q = (1/2, 1/2, 0)": [92, 100, 113, 115, 132, 136, 145, 148, 151, 153, 182, 184, 220, 222, 253, 259, 282, 285, 308, 313, 314, 321, 335, 335, 368, 368, 381, 383, 427, 428]}, "dispersion_cm-1": {"(ζ, 0, 0)": {"ζ = 0": [0, 0, 0, 54, 55, 84, 99, 114, 132, 133, 137, 143, 169, 175, 213, 254, 280, 280, 281, 310, 338, 341, 346, 346, 373, 385, 394, 409, 429, 473], "ζ = 1/2*": [13, 26, 44, 46, 58, 78, 100, 111, 129, 134, 136, 143, 165, 175, 211, 254, 280, 281, 285, 309, 335, 346, 346, 353, 370, 389, 395, 407, 430, 470], "ζ = 1": [26, 27, 37, 58, 62, 71, 100, 108, 129, 135, 136, 142, 167, 174, 210, 256, 280, 281, 289, 310, 333, 345, 346, 360, 371, 391, 398, 402, 425, 467]}, "(0, ζ, 0)": {"ζ = 0": [0, 0, 0, 54, 55, 78, 99, 114, 132, 133, 136, 146, 169, 175, 213, 254, 279, 280, 290, 310, 338, 341, 346, 373, 385, 394, 403, 409, 429, 457], "ζ = 1/6*": [-35, 44, 46, 77, 90, 96, 106, 121, 130, 157, 161, 182, 193, 201, 218, 247, 267, 290, 296, 307, 328, 329, 364, 373, 374, 378, 400, 412, 421, 437], "ζ = 1/2*": [94, 98, 114, 115, 134, 134, 144, 148, 151, 153, 179, 189, 220, 223, 254, 257, 282, 285, 312, 315, 315, 315, 334, 336, 368, 368, 382, 382, 425, 428], "ζ = 1": [26, 27, 37, 58, 62, 71, 100, 108, 129, 135, 136, 142, 167, 174, 210, 256, 280, 281, 289, 310, 333, 345, 346, 360, 371, 391, 398, 402, 425, 467]}, "(0, 0, ζ)": {"ζ = 0": [0, 0, 0, 54, 55, 82, 99, 114, 132, 133, 137, 143, 169, 175, 215, 254, 280, 281, 292, 310, 338, 346, 346, 359, 385, 385, 394, 411, 429, 469], "ζ = 1/4*": [-17, 21, 30, 51, 59, 80, 95, 114, 131, 134, 137, 142, 171, 175, 213, 254, 281, 281, 292, 310, 338, 346, 346, 359, 384, 385, 396, 409, 430, 469], "ζ = 1/2": [-23, 38, 40, 46, 61, 80, 88, 114, 131, 136, 136, 139, 174, 176, 211, 255, 281, 281, 293, 310, 337, 346, 346, 360, 384, 384, 398, 406, 430, 469]}}, "density_of_states": {"bin_width_cm-1": 25, "percent_of_modes": [1, 3, 4, 7, 6, 10, 5, 5, 4, 4, 5, 7, 8, 6, 9, 6, 5, 3, 1], "percent_imaginary": 0.7}, "mean_frequency_cm-1": null, "zero_point_energy_meV_per_atom": null, "vibrational_entropy_J_per_K_mol_atoms": null, "isochoric_heat_capacity_J_per_K_mol_atoms": null}, "structure": {"cell": {"a": 13.34, "b": 3.404, "c": 11.91, "beta": 126.68}, "sites": [["Al", "4i", 0.2398, 0, 0.3827], ["As", "4i", 0.2907, 0, 0.8881], ["S", "4i", 0.1245, 0, 0.4722], ["S", "4i", 0.3471, 0, 0.2534], ["S", "4i", 0.397, 0, 0.7976]], "relaxed_in": "r²SCAN+rVV10", "starting_structure": "a calculated one from the Alexandria database"}, "ground_state": {"method": "r²SCAN+rVV10", "program": "our DFT code", "energy_above_hull_meV_per_atom": 50, "magnetic_order": "none"}, "notes_on_the_results": {"notes": ["There are imaginary modes at 1 of the 6 wavevectors that were calculated. The lowest calculated mode is 23i cm⁻¹ at q = (0, 0, 1/2). It has 50% of its kinetic energy on S, 38% on As and 13% on Al, and moves the atoms mostly along b. So the crystal would probably distort at 0 K, unless zero-point motion prevents it. Heat can make such a structure stable, which harmonic phonons can't show. The interpolation between the waves goes down to 35i cm⁻¹, which may be its own error.", "The sums over the modes don't count as values, since they need every mode to be real. With every imaginary mode, which is 0.7% of all, taken as a real one of the same size, the sums over the zone give a mean frequency of 239 cm⁻¹, a zero-point energy of 44.4 meV per atom, and at 298 K an entropy of 27.7 and a heat capacity of 21.9 J/(K·mol of atoms).", "The dispersion's lines are in the reciprocal axes of the conventional cell, and run from Γ up to the wave that doubles the primitive cell. A point with * is interpolated, which is least sure for the lowest branches, and can make a real mode imaginary. At ζ = 0 the longitudinal modes have their shift for that direction. On a superlattice under 10 Å across, a low mode with * can be off by half or more, as one was in our test of HfVGe. A mode with * that lies below the lowest calculated one may be the interpolation's own error. Here the interpolation may well make the lowest modes too soft.", "The remaining notes are on the crystal's structure and ground state.", "The crystal's relaxation moved far from the starting structure."]}, "run_times": {"this_property": ["Our DFT code, r²SCAN+rVV10 single point (10 atoms, 160 k-points): 21 s on 4 vCPUs (AMD EPYC).", "Our DFT code, r²SCAN+rVV10 single point, 82 runs: from 8 s (10 atoms, 160 k-points) to 27 s (20 atoms, 80 k-points) on 16 vCPUs, summing to 23 min.", "Our DFT code, r²SCAN DFPT permittivity and Born charges with their ground state (10 atoms, 108 k-points, further k-points of its own for the field's response): 17 s on 16 vCPUs (AMD EPYC).", "phonopy, phonon spectrum and thermal properties from given force constants (10 atoms): 3 s on 4 vCPUs (AMD EPYC).", "phonopy, phonon density of states from given force constants (10 atoms): 2 s on 4 vCPUs (AMD EPYC).", "phonopy, phonon dispersion from given force constants (10 atoms): 1 s on 4 vCPUs (AMD EPYC).", "Together these used 6.3 vCPU-hours."]}}